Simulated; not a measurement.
{"material": "amorphous SiO₂/largely crystalline HfO₂ with an oxide layer of 50% Cs and 50% Tl", "family": "dipole layers between amorphous silica and largely crystalline hafnia", "design": {"dopant": "Tl", "codopant": "Cs", "share": 50}, "added_cations_1e14_per_cm2": {"Cs": 3.63, "Tl": 3.63}, "method": "Learned potentials made this structure. NEP89 quenched the two films, and PET-MAD relaxed them, and then, with every mass set to 25 u, melted the middle of the stack at 5000 K, held it at 3200 K for 4.5 ps, cooled it to 1400 K in 9 ps and then to 100 K, and relaxed it. r²SCAN at 500 eV (PAW, Γ point, dipole correction) then relaxed it for up to 12 steps, towards 0.12 eV/Å. Atoms tagged 0 stayed where the potentials put them, and those tagged 2 moved as one body. The undoped stacks' and crystalline oxides' values were calculated beforehand in the DFT code, with the same PAW files. A threshold shift is the vacuum step of a blank, which is the same stack with a layer of HfO₂, less this stack's.", "check_against_measurements": "This method missed its check: for six elements, differences between mean shifts were 0.32 V off, where 0.25 was allowed and predicting no change gives 0.44. That supports a large change's direction, and not its size. The other quantities are unchecked. No measured shift was compared for Cs. No measured shift was compared for Tl.", "limits": "There is no silicon channel, gate metal or fixed charge, and the layer was put at the interface by hand. The potentials have no explicit long-range electrostatics. PET-MAD's energies favour large dipoles more than r²SCAN's do, so it probably exaggerates differences between layers. The slab's free faces can set its gap. The melt's height is fixed by an assumed volume for each oxide, which the added thickness mostly repeats.", "note": "This is one small glass. Its step scatters from glass to glass by 0.6 to 1.2 V, depending on the layer, so only the mean of many is a prediction. A state's shares are as the DFT code divides it among the atoms, and another division would give other shares.", "zero_of_the_shifts": "The blank only adds HfO₂ to HfO₂, which should shift nothing, yet its vacuum step lies 0.26 ± 0.05 V from that of the stack with no layer, for an unknown cause. So the zero of these shifts is unsure by about that much, and those from the blank were mostly more negative than the measured ones.", "threshold_shift_of_all_cells_V": {"mean": -1.722, "standard_error": 0.103, "cells": 122, "mean_from_the_stack_with_no_layer": -1.457}, "r2SCAN": {"vacuum_step_hafnia_less_silica_eV": 0.643, "slab_gap_eV": 2.84, "highest_filled_state_shares": {"O": 0.58, "Si": 0.01, "Hf": 0.02, "Tl": 0.37, "Cs": 0.02}, "lowest_empty_state_shares": {"O": 0.56, "Si": 0.14, "Hf": 0.04, "Tl": 0.19, "Cs": 0.07}, "threshold_shift_V": -2.187, "largest_force_left_eV_per_angstrom": 0.712, "dopants": {"Cs": {"effective_coordination_number": 4.92, "oxygen_bond_angstrom": 3.122, "share_of_its_oxygens_on_Si": 0.71, "share_of_its_oxygens_on_Hf": 0.29}, "Tl": {"effective_coordination_number": 3.15, "oxygen_bond_angstrom": 2.549, "share_of_its_oxygens_on_Si": 0.25, "share_of_its_oxygens_on_Hf": 0.75}}, "Si_O_Si_bridges": 46, "oxygens_on_one_Si": 4, "O_O_bonds": 0}, "structure_from_the_learned_potentials": {"cell_angstrom": [10.5, 10.5, 30.0], "elements": "O Si Si Si O O O Si O O O O O O O Si O O Si Si O O Si O O Si O O Si O Si O Si O Si O O O Si O O O O O Si Si O O O Si O O O O Si O O Si O O O O O Si O Si O Si Si Si O O O O O Hf O Hf O O Hf Hf Hf Hf Hf O O O Hf O O O O Hf O Hf O O O O O O O O O O O O O Hf O Hf Hf O Hf Hf O O O O Hf Hf O O O Hf O O Hf O Hf Hf Hf O O O Hf O O O O Hf O O Tl Tl O Cs O Tl Cs Cs O Cs O Tl", "tags": "111010100110101011000100100011101000011111101111011010101000010100111010111121111111212121222221221212221222122122211111211122211122221122122121111111111111", "positions_angstrom": [[10.434, 7.503, 13.911], [6.51, 9.481, 10.561], [10.404, 8.605, 12.722], [6.634, 8.382, 7.569], [5.616, 1.356, 12.519], [3.826, 2.789, 8.884], [7.63, 0.044, 11.002], [9.465, 2.589, 8.337], [0.504, 2.255, 7.873], [0.037, 5.434, 10.318], [1.242, 9.446, 12.964], [0.215, 10.23, 7.831], [6.692, 8.261, 11.633], [9.564, 5.928, 6.15], [5.01, 10.136, 10.641], [0.152, 10.073, 6.195], [0.371, 3.023, 11.799], [7.032, 3.225, 11.202], [8.408, 1.641, 5.9], [4.251, 2.934, 7.344], [5.741, 6.997, 7.571], [3.595, 10.332, 12.879], [5.97, 5.375, 7.492], [7.142, 5.053, 6.428], [6.328, 5.777, 11.432], [5.689, 0.572, 6.162], [8.088, 7.968, 7.026], [10.138, 7.206, 8.46], [0.044, 1.762, 10.881], [0.583, 5.299, 12.832], [6.2, 4.446, 10.538], [8.391, 1.663, 7.535], [3.472, 3.222, 10.399], [6.766, 9.087, 9.011], [2.854, 0.858, 6.208], [1.548, 0.157, 5.536], [4.211, 0.313, 5.492], [1.252, 1.054, 10.034], [9.881, 6.892, 10.037], [6.256, 3.532, 13.815], [4.651, 4.18, 10.847], [8.968, 9.388, 13.07], [2.224, 4.232, 10.686], [4.683, 4.481, 7.045], [9.832, 5.995, 13.718], [2.8, 8.924, 13.232], [8.506, 6.359, 12.75], [9.372, 2.264, 9.889], [3.076, 2.492, 6.283], [6.73, 2.542, 12.723], [10.412, 7.979, 11.161], [6.43, 4.784, 8.928], [8.284, 6.843, 10.172], [9.149, 4.119, 7.94], [7.492, 6.842, 11.593], [2.651, 0.53, 7.818], [3.177, 7.733, 12.23], [9.586, 7.378, 6.927], [9.504, 0.503, 5.502], [8.792, 3.213, 5.501], [6.974, 1.133, 5.312], [3.43, 1.848, 11.24], [6.045, 9.573, 6.656], [4.402, 0.656, 11.783], [5.433, 1.809, 7.199], [8.686, 4.574, 6.447], [10.051, 0.581, 11.782], [8.566, 0.277, 12.299], [0.804, 4.538, 11.432], [1.196, 0.878, 8.452], [8.032, 1.554, 13.115], [10.424, 8.464, 6.029], [6.702, 2.676, 19.038], [8.47, 2.619, 21.03], [1.419, 2.648, 20.946], [8.468, 6.601, 19.494], [10.197, 1.262, 22.873], [3.16, 4.01, 20.506], [8.462, 7.876, 21.052], [1.413, 5.178, 20.874], [4.976, 1.353, 19.458], [10.229, 3.972, 20.541], [10.199, 9.32, 20.501], [6.699, 9.236, 20.513], [6.697, 5.041, 24.262], [5.0, 6.737, 17.14], [4.948, 8.993, 24.626], [4.956, 2.622, 21.038], [4.948, 7.625, 23.156], [6.931, 7.96, 18.975], [3.192, 3.79, 22.676], [6.696, 6.508, 22.867], [10.2, 3.79, 22.679], [10.196, 5.039, 24.265], [3.195, 1.261, 22.871], [8.424, 1.352, 19.461], [4.944, 3.743, 24.626], [1.449, 8.989, 24.628], [6.712, 0.2, 18.962], [10.196, 6.509, 22.872], [1.425, 7.896, 21.035], [1.449, 3.742, 24.639], [1.446, 0.932, 24.688], [8.446, 0.936, 24.687], [10.123, 2.661, 18.975], [8.443, 6.187, 24.685], [6.704, 3.788, 22.679], [4.948, 0.934, 24.68], [8.487, 5.128, 20.872], [4.947, 2.374, 23.155], [6.704, 9.038, 22.673], [1.473, 1.363, 19.007], [1.446, 7.624, 23.153], [1.446, 6.186, 24.686], [8.447, 7.626, 23.154], [1.431, 6.61, 19.466], [3.045, 5.416, 18.955], [9.501, 5.267, 15.057], [1.465, 10.372, 20.506], [1.499, 1.18, 17.092], [10.197, 10.286, 24.259], [3.242, 9.283, 20.492], [3.426, 0.109, 18.888], [4.978, 7.891, 20.873], [3.198, 6.51, 22.871], [6.699, 10.289, 24.258], [10.199, 9.038, 22.672], [10.176, 7.891, 19.04], [6.679, 4.067, 20.529], [10.212, 5.411, 18.938], [1.446, 2.377, 23.162], [8.449, 2.378, 23.16], [3.196, 10.286, 24.258], [8.452, 3.744, 24.637], [8.427, 10.402, 20.872], [4.916, 5.097, 20.625], [3.196, 5.038, 24.263], [6.7, 1.26, 22.868], [6.806, 5.465, 19.014], [4.948, 6.186, 24.689], [8.45, 8.992, 24.629], [4.888, 6.591, 19.066], [3.196, 9.038, 22.671], [4.987, 10.424, 20.871], [5.055, 8.825, 16.306], [1.703, 9.245, 16.812], [9.99, 0.144, 18.902], [8.686, 9.117, 16.452], [3.097, 8.549, 14.765], [0.501, 4.028, 16.71], [3.457, 2.031, 15.061], [2.99, 7.843, 9.44], [3.078, 7.908, 19.027], [6.909, 4.563, 16.25], [3.264, 2.617, 19.034], [3.804, 6.011, 13.7]]}, "structure_after_r2SCAN": {"cell_angstrom": [10.5, 10.5, 30.0], "elements": "O Si Si Si O O O Si O O O O O O O Si O O Si Si O O Si O O Si O O Si O Si O Si O Si O O O Si O O O O O Si Si O O O Si O O O O Si O O Si O O O O O Si O Si O Si Si Si O O O O O Hf O Hf O O Hf Hf Hf Hf Hf O O O Hf O O O O Hf O Hf O O O O O O O O O O O O O Hf O Hf Hf O Hf Hf O O O O Hf Hf O O O Hf O O Hf O Hf Hf Hf O O O Hf O O O O Hf O O Tl Tl O Cs O Tl Cs Cs O Cs O Tl", "tags": "111010100110101011000100100011101000011111101111011010101000010100111010111121111111212121222221221212221222122122211111211122211122221122122121111111111111", "positions_angstrom": [[10.516, 7.479, 13.875], [6.523, 9.48, 10.578], [10.459, 8.61, 12.727], [6.634, 8.382, 7.569], [5.637, 1.515, 12.487], [3.826, 2.789, 8.884], [7.654, 0.038, 10.988], [9.465, 2.589, 8.337], [0.504, 2.255, 7.873], [0.103, 5.428, 10.225], [1.215, 9.567, 12.965], [0.215, 10.23, 7.831], [6.707, 8.239, 11.615], [9.564, 5.928, 6.15], [5.024, 10.106, 10.794], [0.152, 10.073, 6.195], [0.388, 3.047, 11.748], [7.186, 3.284, 11.278], [8.408, 1.641, 5.9], [4.251, 2.934, 7.344], [5.741, 6.997, 7.571], [3.61, 10.532, 13.104], [5.97, 5.375, 7.492], [7.142, 5.053, 6.428], [6.354, 5.785, 11.389], [5.689, 0.572, 6.162], [8.088, 7.968, 7.026], [10.138, 7.206, 8.46], [0.04, 1.764, 10.872], [0.716, 5.36, 12.708], [6.28, 4.419, 10.557], [8.391, 1.663, 7.535], [3.529, 3.165, 10.413], [6.766, 9.087, 9.011], [2.854, 0.858, 6.208], [1.548, 0.157, 5.536], [4.211, 0.313, 5.492], [1.241, 1.059, 10.026], [9.938, 6.903, 10.036], [6.473, 3.545, 13.955], [4.758, 4.043, 10.899], [8.981, 9.326, 13.007], [2.301, 4.203, 10.661], [4.683, 4.481, 7.045], [9.944, 5.981, 13.611], [2.729, 9.192, 13.572], [8.57, 6.334, 12.702], [9.359, 2.255, 9.882], [3.076, 2.492, 6.283], [6.844, 2.58, 12.8], [10.505, 7.964, 11.158], [6.43, 4.784, 8.928], [8.336, 6.85, 10.166], [9.149, 4.119, 7.94], [7.535, 6.836, 11.578], [2.651, 0.53, 7.818], [3.306, 7.893, 12.918], [9.586, 7.378, 6.927], [9.504, 0.503, 5.502], [8.792, 3.213, 5.501], [6.974, 1.133, 5.312], [3.42, 1.786, 11.225], [6.045, 9.573, 6.656], [4.42, 0.681, 11.9], [5.433, 1.809, 7.199], [8.686, 4.574, 6.447], [10.056, 0.605, 11.796], [8.586, 0.234, 12.293], [0.857, 4.538, 11.344], [1.196, 0.878, 8.452], [8.048, 1.472, 13.164], [10.424, 8.464, 6.029], [7.043, 4.166, 18.706], [8.794, 4.137, 20.689], [1.785, 4.158, 20.579], [8.815, 8.088, 19.157], [10.537, 2.757, 22.533], [3.525, 5.546, 20.183], [8.82, 9.389, 20.69], [1.776, 6.683, 20.509], [5.313, 2.873, 19.15], [10.562, 5.5, 20.222], [10.517, 10.805, 20.165], [7.03, 10.766, 20.203], [7.037, 6.536, 23.922], [5.342, 8.276, 16.832], [5.288, 10.488, 24.286], [5.302, 4.138, 20.696], [5.288, 9.12, 22.816], [7.19, 9.429, 18.696], [3.533, 5.285, 22.336], [7.037, 8.003, 22.527], [10.54, 5.285, 22.339], [10.536, 6.534, 23.925], [3.535, 2.756, 22.531], [8.771, 2.86, 19.131], [5.284, 5.238, 24.287], [1.79, 10.484, 24.288], [7.035, 1.687, 18.618], [10.536, 8.004, 22.532], [1.781, 9.386, 20.674], [1.789, 5.238, 24.299], [1.786, 2.427, 24.348], [8.787, 2.431, 24.347], [10.432, 4.161, 18.686], [8.783, 7.682, 24.346], [7.044, 5.283, 22.339], [5.288, 2.429, 24.34], [8.815, 6.654, 20.541], [5.287, 3.87, 22.815], [7.044, 10.533, 22.333], [1.874, 2.867, 18.806], [1.786, 9.119, 22.813], [1.786, 7.681, 24.346], [8.788, 9.121, 22.814], [1.771, 8.129, 19.11], [3.448, 6.98, 18.628], [9.632, 5.098, 14.856], [1.764, 11.882, 20.267], [1.79, 2.75, 16.843], [10.537, 11.781, 23.919], [3.539, 10.783, 20.171], [3.676, 1.687, 18.664], [5.271, 9.395, 20.527], [3.539, 8.005, 22.531], [7.039, 11.784, 23.918], [10.539, 10.534, 22.332], [10.538, 9.42, 18.66], [7.043, 5.553, 20.199], [10.542, 6.937, 18.651], [1.786, 3.872, 22.822], [8.789, 3.874, 22.82], [3.536, 11.781, 23.918], [8.792, 5.239, 24.297], [8.762, 11.917, 20.528], [5.288, 6.627, 20.314], [3.536, 6.533, 23.923], [7.04, 2.755, 22.528], [7.155, 6.937, 18.642], [5.289, 7.681, 24.349], [8.79, 10.488, 24.289], [5.33, 8.105, 18.816], [3.536, 10.533, 22.331], [5.319, 11.921, 20.532], [4.266, 10.496, 16.416], [0.772, 11.146, 16.249], [10.348, 1.632, 18.567], [7.701, 10.638, 16.13], [2.687, 9.195, 15.191], [0.927, 5.152, 16.533], [3.478, 3.273, 14.427], [3.598, 7.243, 10.402], [3.359, 9.503, 18.593], [7.017, 5.578, 15.941], [3.641, 4.179, 18.691], [3.694, 6.966, 15.631]]}, "run_times": ["melt and quench of 2 cells with the learned potential PET-MAD, 64 runs (156 atoms): 1,880 to 4,487 s each on 4 vCPUs (AMD EPYC, Intel Xeon).", "r²SCAN relaxation, 124 runs (156 atoms): 123 to 1,184 s each on 16 vCPUs (AMD EPYC, Intel Xeon).", "HSE06 single point, 4 runs (156 atoms): 455 to 1,571 s each on 16 vCPUs (AMD EPYC, Intel Xeon)."]}